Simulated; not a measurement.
{"formula": "HfN", "space_group": "Fm-3m", "property": "relaxed structure and ground state", "method": {"name": "B3LYP", "program": "dft", "in_general": "The crystal is relaxed with density functional theory in a plane-wave PAW code, using B3LYP, a hybrid functional that was fitted to molecules, with a fifth of exact exchange, with spin. DFT starts from a learned potential's guess (PET-MAD or PET-OMat) where that lies near the starting structure, and from the starting structure too where the guess goes far. A few collinear magnetic orders are tried wherever a moment survives, and the relaxation keeps the starting symmetry unless such an order lowers it. All this is at 0 K, for perfectly ordered crystals, without zero-point energy, spin–orbit coupling, a Hubbard U or long-range dispersion forces. Here r²SCAN relaxes each crystal first and searches its magnetic orders. B3LYP then relaxes it again on a coarser k-mesh, and its energy is corrected to the usual mesh by the change that r²SCAN shows between the two. In HSE06, where we tested it, that leaves an error of about 2 meV per atom in an insulator, and up to 20 in a metal. Where both functionals give a crystal no moments and a gap of over 0.15 eV, and r²SCAN shows that the coarser mesh displaces its structure, that is corrected in the same way."}, "notes": ["B3LYP began from r²SCAN's result, and ran on a coarser k-mesh. Its energy is corrected to the usual mesh by the change that r²SCAN shows between the two, which in a metal leaves it uncertain by 5 to 20 meV per atom."], "structure": {"cell": {"a": 4.562}, "sites": [["Hf", "4a", 0, 0, 0], ["N", "4b", 0.5, 0.5, 0.5]], "relaxed_in": "B3LYP", "starting_structure": "a measured one from the Crystallography Open Database", "before_relaxation": {"space_group": "Fm-3m", "cell": {"a": 4.518}, "sites": [["Hf", "4a", 0, 0, 0], ["N", "4b", 0.5, 0.5, 0.5]]}}, "values": {"volume_Å3_per_atom": 11.87, "density_g_per_cm3": 13.47, "formation_energy_eV_per_atom": -1.678, "band_gap_eV": 0.0, "magnetic_order": "none"}, "measured": ["Measured at an unlisted temperature: a = 4.518 Å (Rudy, Metallurgical Transactions 1, 1249, 1970; COD 1539063). The relaxed volume is 3.0% larger."], "notes_on_the_results": {"notes": ["Relaxed HfN: space group Fm-3m, 2 atoms in the primitive cell, 11.87 Å³ per atom, 13.47 g/cm³", "Neighbours: Hf has 6 N at 2.28 Å and 12 Hf at 3.23 Å [HfN₆ octahedron]. N has 6 Hf at 2.28 Å.", "Formation energy: −1.678 eV per atom, from hcp Hf (space group P6_3/mmc) and N₂ molecules.", "Magnetism: no moments. No lower state with moments came from a search in r²SCAN. B3LYP wasn't started with opposed spins, with which it often opens a gap in a salt whose d levels are partly filled. So such a state may lie lower.", "r²SCAN had relaxed the crystal to 11.58 Å³ per atom.", "Band gap (B3LYP): none, so it is a metal."]}, "run_times": {"this_calculation": ["r²SCAN single point, 6 runs (2 atoms): from 2 s (12×12×12 k-mesh) to 10 s (13×13×13 k-mesh, spin-polarised, light settings) on 4 vCPUs (Intel Xeon), summing to 31 s.", "r²SCAN relaxation, 2 runs (2 atoms): 10 s (16×16×16 k-mesh, 4 steps) and 23 s (21×21×21 k-mesh, 2 steps) on 4 vCPUs (Intel Xeon).", "r²SCAN+U single point, 5 runs (2 atoms): from 2 s (7×7×7 k-mesh, spin-polarised) to 9 s (21×21×21 k-mesh, spin-polarised) on 4 vCPUs (AMD EPYC), summing to 19 s.", "B3LYP relaxation (2 atoms, 12×12×12 k-mesh, 5 steps): 1.9 min on 16 vCPUs (Intel Xeon).", "Together these used 36 vCPU-minutes."]}}